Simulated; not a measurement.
{"property": "capture of carriers at a defect's level", "host": "Hf₀.₅Zr₀.₅O₂ in hafnia's polar orthorhombic form, with Hf and Zr in alternate (001) planes", "formula": "HfZrO4", "space_group": "Pc", "defect": "C on a site of O next to an interstitial H", "symbol": "C_O–H_i", "level": "(-2/-3)", "lies_on": "site 3 of O's 4 kinds (2 Hf and 2 Zr at a mean 2.19 Å in the crystal)", "method": "Every value is calculated by DFT, and not measured, in our plane-wave PAW DFT code. Each is under its method's name: the screened hybrid HSE06; DD-r²SCAN, which is r²SCAN with a share of 1/ε∞ = 0.205 of unscreened exact exchange; the middle-range hybrid HISS; or plain r²SCAN, whose gap is too narrow. The cell has 144 sites, on r²SCAN's lattice, with one mean-value k-point and smooth cutoffs centred on 510 eV (HSE06 and HISS) and 540 eV (DD-r²SCAN and r²SCAN). Each charge's start came from a search of many sites, shapes and spins in r²SCAN and HSE06, on an earlier build. HSE06 relaxed those starts. To find two states that a downhill path joins, one charge's structure is then given the other charge and relaxed. Each method relaxed both states at those spins, and followed each along the line through the minima, with closed shells kept unpolarised. Lower electronic states were searched for at both minima's structures, and not at the other points. The points take a looser SCF tolerance than the default, which moved a test's energy by under 0.2 meV. Where the carrier leaves its orbital on the defect, the difference of the two curves is extended as a straight line. Levels have Kumagai and Oba's correction (Phys. Rev. B 89, 195205), and count from that method's own band edges. The ions beyond the cell are added, as a second vibration that a point charge displaces, to the relaxation energies, Huang–Rhys factors, light, barriers and cross-sections. Cross-sections follow Alkauskas, Yan and Van de Walle (Phys. Rev. B 90, 075202), on each method's anharmonic curves. All take HSE06's electron–phonon coupling with the bands within 26 meV of the edge, uncorrected for the cell's charge, and a point charge's Sommerfeld factor at HSE06's harmonic mean mass. That analysis is by our own code. There is no spin–orbit coupling, dispersion term, vibrational entropy or narrowing of the gap by vibrations.", "lab_check": {"result": "This kind missed most of the marks that were set before it was compared with measurements. Only its levels passed. The figures are HSE06's, mostly for Si, Ge and GaN, and no gate oxide or silicon nitride was checked.", "levels": "Passed in HSE06 and DD-r²SCAN, and missed in the other two. 55 of 57 were found, and missed by 0.13 eV on average (10% of the gap), and by up to 0.67. DD-r²SCAN's missed by 0.13, HISS's by 0.18 and r²SCAN's by 0.28. Differences within a host missed by 0.14 eV, which is 90% of their mean size, though those over 0.2 eV had the right sign in 93% of pairs. The only three in oxides (Ga₂O₃ and ZnO) were all about 0.4 eV too shallow (34 to 71% of their depth). HSE06's gaps of GaN and AlN are 8% too narrow, and the other hybrids' 5 to 16% too wide. Oxides' gaps may be further off.", "relaxation_energies": "Missed. 20 were too large by 0.17 eV on average (53% of the measured mean), as an offset and not a factor, and the other hybrids' were larger still. In GaN about 0.07 eV of that comes from how the measured ones are defined. Changes within a host were good to 28%, and those over 0.1 eV had the right sign in 96% of pairs. Ten phonon energies were 37% too low, largely as they leave out the ions beyond the cell.", "light": "Missed. All 16 energies were too low, by 0.45 eV on average (17%; DD-r²SCAN's missed by 12% and HISS's by 11%) and by up to 1.3 in ZnO, though changes over 0.2 eV within a host all had the right sign. Ten widths in GaN were within 11% on average, but their order was unreliable.", "cross_sections": "Missed badly. 30 of 44 got a value. The 16 that release under three times their relaxation energy were off by a median factor of 10, and by up to 10⁵. The other 14 were off by a median factor of about 6,000, and by up to 10¹⁰ or more, nearly all too low, as were all 7 at attractive centres.", "barriers": "Missed. The cross-sections' own had a value for only 11, which missed by 0.02 eV on average, or as much as their size. Of the 16 classical barriers on the curves, 8 were under 0.1 eV, and the rest were 0.12 to 2.3 eV. So a high barrier or a small cross-section here doesn't show that the real capture is slow."}, "known_error": "A random sample, of 69 levels of 25 defects, was repeated in HSE06 in a cell about twice as large, at one k-point. In gaps over 2 eV the levels moved by 0.3% of the gap on average, the relaxation energies by 1.5% of their mean and the barriers by 5% of theirs. In narrower gaps those were 1.3%, 7% and 27%, the last mostly in a few cases. Cross-sections typically moved under twofold, but at worst by over 10⁵ (in Ge). By the later, fuller set of those repeats, about one in nine distances between the minima, and one in seven Huang–Rhys factors, moved by 10% or more. Searching 26 crossings in all coordinates changed their barriers by about 20% of their mean, and lowered 5 by over 0.1 eV. In a small cell, VASP's HSE06 repeated 172 sums of the two relaxation energies to 0.3% of their mean in the wider gaps, and to 0.5% in the narrower. In one more it ended in another electronic state, and was 55% higher. A barrier that rests on an extended curve is rough. Searching 61 defects again, with three times the random moves, found a lower state at 7 of their 183 stable charges (4%).", "definitions": "Q is the mass-weighted distance along the straight line from the higher charge's minimum (x = 0) to the lower's (x = 1). A charge's relaxation energy is its energy at the other's structure above its own minimum. Its phonon energy is from the cell's curvature along Q about that minimum, and its Huang–Rhys factor counts the phonons in its relaxation. A barrier on the curves is the least classical energy at which the two states meet, with the carrier at its band's edge. Tunnelling or a crossing off the line can make a real activation energy far lower, and a repulsive centre's field adds to it. Marcus's is (released − λ)²/4λ, for the mean relaxation energy λ, where the two are within twofold. A capture is inverted if it releases more than the final charge's relaxation energy. Light's energies are vertical ones, between the level and that band's edge. They're given where they lie in the gap and both charges keep the carrier on the defect, and don't show that it glows. A width is at half height, for a Gaussian. It takes one vibration along the line for all those in the cell, and so is narrower than they would give wherever soft and stiff ones both take part. A cross-section is for direct capture by many phonons alone, into one final structure, and is the coefficient over √(3kT/m), with the density-of-states mass. It leaves out capture through excited or hydrogen-like states, other vibrations, Auger capture and light, so a real one can be far larger. The carrier is taken to be in its band, though many oxides trap holes by themselves. A host's atom between the sites, with an empty site beside it, has sometimes just swung aside by about 1 Å, with its bonds whole. A small v is a vacancy.", "notes_with_values_in_HSE06_unless_they_name_another_method": ["In this host HSE06 traps a hole with no defect, about 0.35 eV from its band's edge. So a defect binds one only by as much as its level is deeper than that.", "Some of these results are doubtful; see the notes after them."], "band_gap_eV": {"HSE06": 5.62, "DD-r²SCAN": 6.33, "HISS": 6.49, "r²SCAN": 4.47}, "level_above_valence_band_eV": {"HSE06": 2.94, "DD-r²SCAN": 3.4, "HISS": 3.65, "r²SCAN": 2.24}, "distance_between_the_minima_u½Å": {"HSE06": 2.35, "DD-r²SCAN": 2.37, "HISS": 2.38, "r²SCAN": 2.32}, "longest_move_of_an_atom_Å": {"HSE06": 0.11, "DD-r²SCAN": 0.11, "HISS": 0.11, "r²SCAN": 0.11}, "part_of_each_relaxation_energy_from_ions_beyond_the_cell_eV": 0.29, "states": [{"charge": -2, "net_spin_μB": 1, "structure_in_HSE06": "One H lies between the sites, with 1 Zr at 1.95 Å, 1 Hf at 2.03 Å and 4 O at 2.15 to 2.28 Å. One C lies on a 4-fold site of O, with 2 Zr at 2.17 to 2.21 Å, 2 Hf at 2.18 to 2.21 Å, 4 O at 2.59 to 2.78 Å and 1 H at 2.64 Å. Those two atoms are 2.64 Å apart. Of the host's other atoms, these have drawn together: Zr–O from 3.23 to 2.41 Å.", "relaxation_energy_eV": {"HSE06": 0.95, "DD-r²SCAN": 0.98, "HISS": 1.03, "r²SCAN": 0.88}, "phonon_energy_meV": {"HSE06": 32, "DD-r²SCAN": 32, "HISS": 33, "r²SCAN": 31}, "Huang_Rhys_factor": {"HSE06": 24.0, "DD-r²SCAN": 25.0, "HISS": 26.0, "r²SCAN": 23.0}}, {"charge": -3, "net_spin_μB": 0, "structure_in_HSE06": "One H lies between the sites, with 1 Zr at 1.97 Å, 1 Hf at 2.03 Å and 5 O at 2.17 to 2.36 Å. One C lies on a 4-fold site of O, with 2 Zr at 2.09 to 2.11 Å, 2 Hf at 2.10 to 2.15 Å, 1 H at 2.62 Å and 3 O at 2.67 to 2.71 Å. Those two atoms are 2.62 Å apart. Of the host's other atoms, these have drawn together: Zr–O from 3.23 to 2.35 Å.", "relaxation_energy_eV": {"HSE06": 0.99, "DD-r²SCAN": 1.01, "HISS": 1.06, "r²SCAN": 0.92}, "phonon_energy_meV": {"HSE06": 33, "DD-r²SCAN": 33, "HISS": 34, "r²SCAN": 32}, "Huang_Rhys_factor": {"HSE06": 25.0, "DD-r²SCAN": 25.0, "HISS": 26.0, "r²SCAN": 23.0}}], "electron_capture": {"reaction": "C_O–H_i(-2) + e⁻ → C_O–H_i(-3)", "centre": "repulsive", "energy_released_eV": {"HSE06": 2.68, "DD-r²SCAN": 2.93, "HISS": 2.84, "r²SCAN": 2.23}, "Marcus's_barrier_eV": {"HSE06": 0.76, "DD-r²SCAN": 0.94, "HISS": 0.77, "r²SCAN": 0.48}, "emitted_light_eV": {"HSE06": 1.69, "DD-r²SCAN": 1.92, "HISS": 1.78, "r²SCAN": 1.3}, "its_width_at_0_K_eV": {"HSE06": 0.51, "DD-r²SCAN": 0.51, "HISS": 0.52, "r²SCAN": 0.49}, "absorbed_light_that_frees_the_carrier_eV": {"HSE06": 3.63, "DD-r²SCAN": 3.91, "HISS": 3.87, "r²SCAN": 3.11}, "direct_multiphonon_cross_section_at_300_K_cm²": {"HSE06": "under 1e-24", "DD-r²SCAN": "under 1e-24", "HISS": "under 1e-24", "r²SCAN": 3.3e-23}, "in_HSE06": {"coupling_eV_per_u½Å": 0.012, "coupling_taken_at": "C_O–H_i(-3)", "Sommerfeld_factor_at_300_K": 0.0004}}, "hole_capture": {"reaction": "C_O–H_i(-3) + h⁺ → C_O–H_i(-2)", "centre": "attractive", "energy_released_eV": {"HSE06": 2.94, "DD-r²SCAN": 3.4, "HISS": 3.65, "r²SCAN": 2.24}, "barrier_rests_on_an_extended_curve_in": "HSE06, DD-r²SCAN, HISS and r²SCAN", "Marcus's_barrier_eV": {"HSE06": 1.01, "DD-r²SCAN": 1.44, "HISS": 1.63, "r²SCAN": 0.5}, "emitted_light_eV": {"HSE06": 1.99, "DD-r²SCAN": 2.42, "HISS": 2.62, "r²SCAN": 1.36}, "its_width_at_0_K_eV": {"HSE06": 0.49, "DD-r²SCAN": 0.5, "HISS": 0.51, "r²SCAN": 0.47}, "absorbed_light_that_frees_the_carrier_eV": {"HSE06": 3.93, "DD-r²SCAN": 4.41, "HISS": 4.71, "r²SCAN": 3.16}, "doubts_on_the_cross_section": "In HSE06 the capture releases over three times its relaxation energy, where one vibration gives far too little, and other routes usually take over. An attractive centre often captures much faster through its hydrogen-like states.", "direct_multiphonon_cross_section_at_300_K_cm²": {"HSE06": 1.7e-24, "DD-r²SCAN": "under 1e-24", "HISS": "under 1e-24", "r²SCAN": 6.7e-20}, "in_HSE06": {"coupling_eV_per_u½Å": 0.006, "coupling_taken_at": "C_O–H_i(-2)", "Sommerfeld_factor_at_300_K": 27.0, "coefficient_at_300_K_cm³_per_s": 1.3e-17, "cross_section_cm²": {"150 K": "under 1e-24", "450 K": 2.4e-23}, "its_activation_energy_near_300_K_eV": 0.13}}, "agreement_between_methods": {"the_level_lies": {"in the gap's upper half": "HSE06, DD-r²SCAN, HISS and r²SCAN"}, "the_lower_barrier_on_the_curves_is": {"the electron's": "HSE06, DD-r²SCAN, HISS and r²SCAN"}, "the_electron's_capture_is": {"inverted": "HSE06, DD-r²SCAN, HISS and r²SCAN"}, "the_hole's_capture_is": {"inverted": "HSE06, DD-r²SCAN, HISS and r²SCAN"}, "range_of_λ_among_the_hybrids_as_percent_of_its_mean": 8}, "atoms_in_HSE06": {"orbital_that_takes_the_carrier": "By Löwdin's projections at x = 0.5 and one k-point, which can make like atoms differ, it has 51% on C1 (mostly p), 10% on Zr3 (mostly d), 8% on Hf1 (mostly d) and 5% on Zr2 (mostly d), and 2% on the half of the atoms that is furthest from the defect.", "bonds_and_near_distances_that_change_most_Å_from_-2_to_-3": ["Zr3–C1 2.211 → 2.109", "Zr3–O8 2.073 → 2.171", "Zr2–O9 2.213 → 2.308", "Hf1–C1 2.180 → 2.099", "Zr2–C1 2.169 → 2.089", "Hf2–O7 2.204 → 2.264"], "columns": "atom | place at x = 0, in Å from the defect's middle | move to x = 1, in Å | moments at x = 0 and 1, in μB | Bader charges likewise", "nearest_atoms": ["C1 | -0.51 0.83 -0.89 | 0.01 -0.07 -0.02 | 0.53 0.00 | -1.57 -1.91", "H1 | 0.51 -0.83 0.89 | 0.01 -0.03 0.00 | 0.00 0.00 | -0.53 -0.54", "Zr1 | 0.66 -0.54 2.82 | 0.00 -0.02 0.02 | 0.00 0.00 | 2.65 2.65", "Hf1 | -1.46 -0.62 0.44 | 0.02 0.05 -0.01 | 0.08 0.00 | 2.60 2.55", "O1 | -0.14 -1.98 -0.81 | -0.01 -0.02 -0.02 | 0.00 0.00 | -1.38 -1.38", "Zr2 | -1.95 1.77 -2.21 | 0.06 -0.04 0.08 | 0.03 0.00 | 2.62 2.57", "O2 | -0.45 0.99 1.69 | 0.03 -0.03 0.07 | 0.05 0.00 | -1.36 -1.37", "Hf2 | 1.06 1.76 0.35 | -0.07 -0.06 -0.03 | 0.03 0.00 | 2.67 2.64", "Zr3 | 0.64 -0.56 -2.18 | -0.02 0.06 -0.02 | 0.12 0.00 | 2.63 2.57", "O3 | 1.54 -2.33 2.25 | 0.00 -0.01 0.01 | 0.00 0.00 | -1.37 -1.37", "O4 | -1.14 -1.55 2.29 | 0.00 0.00 0.03 | 0.01 0.00 | -1.36 -1.37", "O5 | 2.32 0.49 1.63 | -0.01 -0.01 0.00 | 0.00 0.00 | -1.39 -1.39", "Hf3 | 1.01 -3.21 0.39 | -0.01 0.03 -0.01 | 0.00 0.00 | 2.77 2.75", "O6 | -0.37 0.80 -3.50 | 0.00 0.00 -0.07 | 0.03 0.00 | -1.38 -1.39", "O7 | 1.55 2.81 2.22 | 0.00 0.00 -0.01 | 0.00 0.00 | -1.37 -1.36", "O8 | 1.59 -2.22 -2.97 | 0.03 -0.04 0.00 | 0.03 0.00 | -1.36 -1.38", "O9 | -3.76 2.82 -2.94 | 0.01 0.00 -0.01 | 0.00 0.00 | -1.37 -1.37"]}, "curves_in_HSE06": {"columns": "x | Q in u½Å | the cell's energy in eV above its own minimum, of C_O–H_i(-2) | of C_O–H_i(-3). Brackets mark a point that the curve leaves out, as one charge's electrons are changing their state there or before it, and a dash one that wasn't obtained.", "points": ["-1.99 | -4.67 | 2.598 | 5.693", "-1.45 | -3.42 | 1.398 | 3.967", "-0.95 | -2.23 | 0.599 | 2.562", "-0.46 | -1.08 | 0.140 | 1.461", "0.00 | 0.00 | 0.000 | 0.699", "0.25 | 0.59 | 0.042 | 0.397", "0.50 | 1.18 | 0.167 | 0.178", "0.75 | 1.76 | 0.375 | 0.045", "1.00 | 2.35 | 0.663 | 0.000", "1.44 | 3.39 | 1.356 | 0.144", "1.90 | 4.47 | (2.271) | 0.606", "2.36 | 5.56 | – | 1.406", "2.84 | 6.68 | – | 2.606"]}, "host_crystal": {"primitive_cell_Å": ["0.0000 5.0511 0.0000", "-0.0077 0.0000 5.0781", "5.2654 0.0000 -0.0080"], "supercell_matrix": [[-2, 1, -1], [1, -2, -1], [-1, -2, 1]], "nearest_image_Å": 12.5, "means_over_directions_in_r²SCAN": {"optical_permittivity": 4.88, "static_permittivity": 23.6, "mean_longitudinal_optical_phonon_meV": 83}, "masses_of_one_band_and_valley_in_HSE06": {"electron": {"density_of_states": 1.8, "harmonic_mean": 1.8}, "hole": {"density_of_states": 2.5, "harmonic_mean": 1.7}}}, "notes_on_the_results": {"notes_with_values_in_HSE06_unless_they_name_another_method": ["This C_O–H_i(-2) lies 1.06 eV above the lowest that was found at that charge, and so is metastable. The level between the two charges' lowest states is at 4.01 eV from the valence band's edge.", "C_O–H_i(-2) is never the lowest charge (a negative U), by at least 0.82 eV: -1 and -3 are equal at 4.82 eV from the valence band's edge, though their lowest states and its own aren't all on one kind of site."]}, "run_times": ["HSE06 relaxation and search for lower electronic states in our DFT code, 4 runs (145 atoms): 34 to 48 s each on one H100.", "HSE06 in our DFT code: both charges' relaxations, the points of both curves, and the searches for lower electronic states (145 atoms): 217 s on one H100.", "HSE06 relaxation of the perfect supercell, and band edges in the primitive cell, in our DFT code (144 atoms): 24 s on one H200.", "HSE06 electron–phonon couplings with the band edges in our DFT code (145 atoms): 157 s on one H100.", "DD-r²SCAN in our DFT code: both charges' relaxations, the points of both curves, and the searches for lower electronic states (145 atoms): 277 s on one H100.", "DD-r²SCAN relaxation of the perfect supercell, and band edges in the primitive cell, in our DFT code (144 atoms): 24 s on one H200.", "HISS in our DFT code: both charges' relaxations, the points of both curves, and the searches for lower electronic states (145 atoms): 337 s on one H100.", "HISS relaxation of the perfect supercell, and band edges in the primitive cell, in our DFT code (144 atoms): 34 s on one H200.", "r²SCAN in our DFT code: both charges' relaxations, the points of both curves, and the searches for lower electronic states (145 atoms): 1,030 s on 32 vCPUs (AMD EPYC 9755).", "r²SCAN relaxation of the perfect supercell, and band edges in the primitive cell, in our DFT code (144 atoms): 17 s on 32 vCPUs (AMD EPYC)."]}